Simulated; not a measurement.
{"formula": "MgHf2ZrN4", "space_group": "Imma", "property": "optical response and colour of a metal", "method": {"name": "r²SCAN", "program": "dft", "known_error": "In our tests on 21 metals, its reflectance near 633 nm missed the measured one by 4 percentage points in the median, but by 19 to 28 in copper, TiN and AuAl₂, and in an earlier test by 38 in VN."}, "notes": ["The spectrum is that of independent particles, without local fields or spin–orbit coupling. The free electrons' damping isn't calculated, but taken as 0.1 eV. The transitions between bands are smeared by 0.1 eV, and their lifetimes, which would smooth peaks and dips, are left out.", "A reflectance is a flat surface's at normal incidence, and the colour is that of its mirror reflection in daylight. They and ε are means over polarisations. The film is free-standing and has that mean ε, and the sunlight is AM1.5G. The sphere is far smaller than the wavelength, and a value for a range is a mean over photon energy. The dip is the lowest clear local minimum from 390 to 750 nm, and its place is only rough.", "The lowest plasmon is taken as the first energy at which ε₁ rises through zero with an ε₂ under 2, or under 5 if that zero is sharp. The strongest peak of energy loss can lie far higher."], "values": {"unscreened_plasma_energy_of_free_electrons_eV": 5.75, "least_unscreened_plasma_energy_over_polarisations_eV": 5.65, "polarisation_of_plasmon_and_onset": "none, as they are those of the mean ε", "lowest_plasmon_eV": 2.52, "interband_onset_eV": null, "width_of_clear_window_above_plasmon_eV": 0.0, "reflectance_percent": {"450 nm": 5, "550 nm": 55, "633 nm": 67, "650 nm": 69}, "permittivity_at_633_nm": {"ε1": -4.6, "ε2": 3.1}, "dip_in_reflectance": {"wavelength_nm": 450, "reflectance_percent": 5}, "interband_ε2": {"0.5 eV": 23, "0.75 eV": 5.6, "1 eV": 2.4, "1.25 eV": 3.9, "1.5 eV": 4.3, "2 eV": 2.6, "3 eV": 0.73, "5 eV": 3.5}, "plasmonic_quality_−ε1/ε2_at_633_nm": 1.5, "colour_CIELAB": {"L*": 77, "a*": 0, "b*": 73, "C*": 73}, "sunlight_absorbed_by_an_opaque_piece_percent": 36, "daylight_through_a_10_nm_film_percent": 77, "width_of_hyperbolic_range_eV": 0.0, "absorption_of_a_small_sphere_in_water_um2_per_um3": {"400 to 700 nm": 39, "700 to 1350 nm": 8.4}, "mean_interband_ε2_from_800_to_2500_nm": 5.8}, "structure": {"cell": {"a": 6.381, "b": 6.386, "c": 9.01}, "sites": [["Mg", "4a", 0, 0, 0], ["Hf", "4b", 0, 0, 0.5], ["Hf", "4c", 0.25, 0.25, 0.25], ["Zr", "4d", 0.25, 0.25, 0.75], ["N", "8h", 0, 0.0053, 0.2492], ["N", "8i", 0.246, 0.25, 0.4978]], "relaxed_in": "r²SCAN", "starting_structure": "a calculated one from the Alexandria database"}, "ground_state": {"method": "r²SCAN", "program": "dft", "energy_above_hull_meV_per_atom": 31, "magnetic_order": "none"}, "notes_on_the_results": {"notes": ["The free electrons' plasma energy is 5.75 eV (5.7 along a, 5.9 along b and 5.7 along c). With the transitions between bands, the lowest plasmon lies at 2.52 eV, where the mean ε₁ rises through zero and ε₂, with the free electrons' part, is 1.4. By axis, the lowest plasmons are: 2.52 eV along a, 2.50 eV along b and none under 8 eV (a zero at 2.52 eV is too damped) along c.", "Up to 8 eV, the mean ε₂ of the transitions between bands has local peaks of 4.9 at 1.4 eV and 5.7 at 4.1 eV. It is already over 1 at 0.3 eV, the lowest energy that is looked at, so no onset is given. But it falls under 1 higher up. Counting only energies below 5 eV, it stays there longest from 2.71 eV, and that stretch ends at 3.15 eV. It is over 1 at the plasmon, so no clear window, in which it would stay under 1, opens there.", "At 633 nm, by axis, ε is −5.2 + 2.6i along a, −5.5 + 1.6i along b and −3.1 + 5.2i along c. Depending on the polarisation, it reflects 72% along a, 82% along b and 49% along c, a contrast of 33 points.", "Between 0.5 and 5 eV, a small sphere of it in water absorbs with its most prominent peak at 2.14 eV, where its cross-section for each volume is 119 μm² per μm³ and ε is −3.3 + 1.2i for the polarisation that absorbs most. The sphere's plasmon needs ε₁ near −3.5 and a small ε₂."]}, "run_times": {"this_property": ["r²SCAN single point with independent-particle optics (16 atoms, 7×7×7 k-mesh, 186 bands, k·p interpolation between the k-points): 2.1 min on 4 vCPUs (AMD EPYC)."]}}